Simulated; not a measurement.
{"formula": "Pb2CuNpO8", "space_group": "C2/m", "property": "magnetic ground state among collinear orders", "method": {"name": "r²SCAN", "program": "dft", "known_error": "On compounds of Ce, Yb and the actinides in our tests, it told rightly whether a magnet has a net moment or is an antiferromagnet in 29 of 41, and gave moments to 30 of 43 that have no magnetic order."}, "notes": ["The moments are spins alone, and a site's is that within a sphere whose radius is about 0.4 of its atom's shortest bond.", "The values with spin–orbit coupling rest on a further run, with no atom moved and the spins started along c. All the others leave it out. A small change in an actinide's spin doesn't show that the coupling matters little.", "A partly filled 5f shell has several states in r²SCAN, and a calculation can end in one that is up to 0.1 eV per atom above the lowest, with another gap and another ranking of the magnetic orders.", "The moments on neptunium are the spins alone, without the orbital moment, which opposes the spin and is usually as large or larger. The real moments on neptunium, and their order, may be quite different, or they may vanish.", "r²SCAN puts the filled 5f levels of neptunium too high and the empty ones too low, so the real gap may be much wider than r²SCAN's, as it was by 1.5 to 2 eV in our tests of three dioxides."], "caution": "Some of these results are doubtful; see the notes after them.", "values": {"magnetic_order": "antiferromagnetic", "kind_of_order_is_decided_in_this_method": true, "net_moment_μB_per_formula_unit": 0.0, "site_moments_μB": {"Cu": [0.57, -0.57], "Np": [0.91, -0.91]}, "with_spin_orbit": {"sizes_of_spin_moments_μB": {"Cu": 0.57, "Np": 0.84}}, "without_it_on_the_same_k_points": {"sizes_of_spin_moments_μB": {"Cu": 0.57, "Np": 0.91}}, "list_of_orders_from_another_structure_or_filling": [{"order": "the ground state's order (spins opposed in half of the Cu–Cu pairs at 5.00 Å, half of the Np–Np pairs at 5.00 Å and none at 6.62 Å)", "energy_meV_per_magnetic_atom": -43}, {"order": "spins opposed in all of the Np–Np pairs at 5.00 Å and none at 6.62 Å (0.1 μB on Cu)", "energy_meV_per_magnetic_atom": -0.5}, {"order": "spins opposed in half of the Np–Np pairs at 5.00 Å and all at 6.62 Å (no moment on Cu)", "energy_meV_per_magnetic_atom": -0.4}, {"order": "parallel spins (no moment on Cu)", "energy_meV_per_magnetic_atom": 0}]}, "structure": {"cell": {"a": 7.194, "b": 6.963, "c": 6.575, "beta": 96.07}, "sites": [["Pb", "4i", 0.4678, 0, 0.2372], ["Cu", "2a", 0, 0, 0], ["Np", "2c", 0, 0, 0.5], ["O", "4g", 0, 0.2925, 0], ["O", "4h", 0, 0.3084, 0.5], ["O", "4i", 0.1678, 0, 0.2425], ["O", "4i", 0.2045, 0, 0.7032]], "relaxed_in": "r²SCAN", "starting_structure": "a calculated one from the Alexandria database"}, "ground_state": {"method": "r²SCAN", "program": "dft", "energy_above_hull_meV_per_atom": 63}, "notes_on_the_results": {"notes": ["By their coarse meshes of k-points, the list's energies can be several meV off.", "The runs in the list of orders had another structure, spin state or filling of the orbitals than the ground state, so their energies don't measure the coupling of its spins.", "Spins are parallel out to 3.29 Å, and opposed in half of the Cu–Cu pairs at 5.01 Å and in half of the Np–Np pairs at 5.01 Å. The spins form alternating (110) layers, 5.0 Å apart.", "This is the lowest state found from nine collinear starts. The list's distances and energies, per Cu or Np atom, are from rougher runs with fewer k-points, on the structure to which parallel spins first relaxed. With the two compared states relaxed and with the full k-points, this state lies 17.8 meV per Cu or Np atom below parallel spins. The list leaves out further states, from +0.1 up. In the list, the states at −0.5, −0.4 and 0 are metals.", "Parallel spins gain 45 meV per Cu or Np atom when they are relaxed from the opposed order's symmetrised structure and larger moments. That shifts atoms by up to 0.05 Å, and the gain includes any tilts or other moves that come with it. The comparison of the orders is with that state."]}}